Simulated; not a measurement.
{"material": "Pnma PtSi(101) on Fm-3m ZrN(100)", "family": "joints between two conductors", "design": {"substrate": "ZrN", "film": "PtSi", "fit": 1}, "method": "One abrupt interface between two stoichiometric slabs in vacuum, at 0 K, with the film strained to the substrate. Indices are on the axes of each space group's standard setting. Each crystal was relaxed beforehand in r²SCAN+rVV10 in VASP. The learned potential PET-MAD ranked its faces and endings, and with D3 chose the arrangement, and but for magnetic metals and some other magnets set the film's thinning and inner displacements and each slab's far face, which DFT holds as they are. r²SCAN+rVV10 in our DFT code (PAW, 480 eV, dipole correction) relaxed up to 6 Å on each side of the interface, and the same atoms of each slab alone, for up to three pairs of endings. The values are those of the pair with the highest work of separation less the cost of its two cuts, which is the potential's less what the bare slabs gain in DFT.", "check_against_measurements": {"summary": "The works were compared with published values for 30 pairs. The 6 pairs of solid elements, whose values rest on estimated surface energies, were 0.27 J/m² off (root mean square), but the 24 of a metal on a carbide, nitride or boride, mostly measured as liquid drops and then raised by 28% (the median by which the solid metals' calculated surface energies exceed their liquids' measured surface tensions), were 1.3 J/m² too high on average, and their differences hardly beat predicting none (1.15 against 1.26 J/m²). The work functions of 41 faces, nearly all of elements, were 0.31 eV off, and 0.11 eV too low on average. Works between other compounds, and the distance, are unchecked. About a fifth of the library was added after this comparison: most of its magnets, ordered alloys and semimetals, every crystal of over 24 atoms, and those with Pr, Nd or a noble gas.", "properties": {"work of separation": {"bar": "missed, with an error in a change of 1.18 J/m², against a bar of 0.45 and 1.44 for predicting no change", "least_change_taken_as_resolved": "1.45 J/m²"}, "contact potential": {"bar": "missed, with an error in a change of 0.41 eV, against a bar of 0.30 and 0.82 for predicting no change", "least_change_taken_as_resolved": "0.45 eV"}}}, "warnings": ["Nothing tests how far the two crystals would react in time, or whether this interface could be grown. Other faces, endings or oxygen contents can give very different values."], "substrate": {"formula": "ZrN", "space_group": "Fm-3m", "lattice_lengths_A": [4.58, 4.58, 4.58], "face": "(100)", "cells_in_the_ending": 1, "outer_planes_before_relaxing": "ZrN, ZrN at 2.3 Å", "on_the_relaxed_bare_face": "each element's outermost atom lies at a depth of 0.0 Å for N and 0.2 Å for Zr", "bare_work_function_eV": 2.15}, "film": {"formula": "PtSi", "space_group": "Pnma", "lattice_lengths_A": [5.611, 3.606, 5.932], "face": "(101)", "cells_in_the_ending": 1, "outer_planes_before_relaxing": "Pt₂Si, Si at 0.9 Å, Si at 1.7 Å, Pt₂Si at 2.5 Å", "on_the_relaxed_bare_face": "each element's outermost atom lies at a depth of 0.0 Å for Si and 0.4 Å for Pt", "note": "The lattice lengths are the unstrained crystal's, and the bare levels the strained film's.", "bare_work_function_eV": 5.1}, "fit": "4 cells of PtSi(101) on 11 of ZrN(100), with [010] along [01-3], in 115.4 Å² and 228 atoms; the film is strained by +1.7% and −3.6% in the plane and +0.7% along its normal", "values": {"work_of_separation_J_per_m2": 2.43, "shortest_distance_across_A": 1.93, "contact_potential_eV": 2.94}, "standard_errors": {}, "definitions": {"work_of_separation_J_per_m2": "The energy to part the interface into two relaxed slabs, with the film still strained.", "shortest_distance_across_A": "The shortest distance between an atom of the substrate and one of the film.", "contact_potential_eV": "The film's work function less the substrate's, on the bare faces that join."}, "search": ["the learned potential PET-MAD, with D3's dispersion, relaxed 32 placings, and has a work of separation of 2.28 J/m² for this one", "ZrN ends, before relaxing and in one cell of its face, in ZrN, ZrN at 2.3 Å", "PtSi ends, before relaxing and in one cell of its face, in Pt₂Si, Si at 0.9 Å, Si at 1.7 Å, Pt₂Si at 2.5 Å"], "other_endings": [], "bonding": "shortest distance across 1.93 Å (Si–N, the film's atom first); contacts within 1.17 times their covalent radii and 0.7 Å of both atoms' shortest: Si–N 0.9 per nm² at 1.93 Å, Pt–Zr 12.1 per nm² at 2.70–3.44 Å, Si–Zr 6.9 per nm² at 2.82–3.29 Å", "structure": {"cell_A": [[3.239, 6.477, 0.0], [-12.955, 9.716, 0.0], [0.0, 0.0, 38.4]], "symbols": "Zr N Zr N Zr N Zr N Zr N Zr N Zr N Zr N Zr N Zr N Zr N Zr N Zr N Zr N Zr N Zr N Zr N Zr N Zr N Zr N Zr N Zr N Zr N Zr N Zr N Zr N Zr N Zr N Zr N Zr N Zr N Zr N Zr N Zr N Zr N Zr N Zr N Zr N Zr N Zr N Zr N Zr N Zr N Zr N Zr N Zr N Zr N Zr N Zr N Zr N Zr N Zr N Zr N Zr N Zr N Zr N Zr N Zr N Zr N Zr N Zr N Zr N Zr N Zr N Zr N Zr N Pt Pt Si Si Si Si Pt Pt Pt Pt Si Si Si Si Pt Pt Pt Pt Si Si Si Si Pt Pt Pt Pt Si Si Si Si Pt Pt Pt Pt Si Si Si Si Pt Pt Pt Pt Si Si Si Si Pt Pt Pt Pt Si Si Si Si Pt Pt Pt Pt Si Si Si Si Pt Pt Pt Pt Si Si Si Si Pt Pt Pt Pt Si Si Si Si Pt Pt Pt Pt Si Si Si Si Pt Pt Pt Pt Si Si Si Si Pt Pt", "substrate_atoms": 132, "positions_from_the_learned_potential_A": [[-8.1, 11.34, 7.0], [-9.71, 12.96, 6.79], [-9.72, 9.71, 9.18], [-8.09, 11.33, 9.15], [-8.1, 11.34, 11.46], [-6.48, 9.72, 11.46], [-9.72, 9.72, 13.75], [-8.1, 11.34, 13.75], [-8.12, 11.31, 16.04], [-9.72, 9.71, 16.12], [-9.72, 9.69, 18.71], [-8.1, 11.34, 18.23], [-8.1, 14.57, 7.0], [-12.95, 9.72, 6.79], [-9.72, 12.95, 9.18], [-8.09, 14.57, 9.15], [-8.1, 14.57, 11.46], [-6.48, 12.95, 11.46], [-9.72, 12.95, 13.75], [-8.1, 14.57, 13.75], [-8.08, 14.59, 16.02], [-9.72, 12.95, 16.12], [-9.7, 12.98, 18.4], [-8.09, 14.54, 18.21], [-4.86, 8.1, 7.0], [-6.47, 9.72, 6.79], [-6.48, 6.48, 9.18], [-4.86, 8.1, 9.15], [-4.86, 8.1, 11.46], [-3.24, 6.48, 11.46], [-6.48, 6.48, 13.75], [-4.86, 8.1, 13.75], [-4.87, 8.09, 16.06], [-6.48, 6.48, 16.14], [-6.5, 6.52, 18.6], [-4.91, 8.11, 18.24], [-4.86, 11.34, 7.0], [-6.47, 12.96, 6.79], [-6.48, 9.71, 9.18], [-4.86, 11.33, 9.15], [-4.86, 11.34, 11.46], [-3.24, 9.72, 11.46], [-6.48, 9.72, 13.75], [-4.86, 11.34, 13.75], [-4.85, 11.34, 16.04], [-6.48, 9.72, 16.14], [-6.48, 9.76, 18.47], [-4.81, 11.32, 18.25], [-8.1, 8.1, 7.0], [-9.71, 9.72, 6.79], [-6.48, 12.95, 9.18], [-8.09, 8.1, 9.15], [-8.1, 8.1, 11.46], [-6.48, 6.48, 11.46], [-6.48, 12.95, 13.75], [-8.1, 8.1, 13.75], [-8.1, 8.11, 16.04], [-6.48, 12.94, 16.09], [-6.5, 12.98, 18.37], [-8.13, 8.06, 18.19], [-1.62, 4.86, 7.0], [-3.23, 6.48, 6.79], [-3.24, 3.24, 9.18], [-1.62, 4.86, 9.15], [-1.62, 4.86, 11.46], [-0.0, 3.24, 11.46], [-3.24, 3.24, 13.75], [-1.62, 4.86, 13.75], [-1.62, 4.86, 16.05], [-3.23, 3.24, 16.14], [-3.23, 3.28, 18.46], [-1.61, 4.85, 18.2], [-1.62, 8.1, 7.0], [-3.23, 9.72, 6.79], [-3.24, 6.48, 9.18], [-1.62, 8.1, 9.15], [-1.62, 8.1, 11.46], [-0.0, 6.48, 11.46], [-3.24, 6.48, 13.75], [-1.62, 8.1, 13.75], [-1.62, 8.1, 16.04], [-3.24, 6.48, 16.16], [-3.22, 6.51, 18.54], [-1.56, 8.09, 18.21], [-4.86, 4.86, 7.0], [-6.47, 6.48, 6.79], [-3.24, 9.71, 9.18], [-4.86, 4.86, 9.15], [-4.86, 4.86, 11.46], [-3.24, 3.24, 11.46], [-3.24, 9.72, 13.75], [-4.86, 4.86, 13.75], [-4.86, 4.88, 16.05], [-3.23, 9.71, 16.12], [-3.25, 9.74, 18.44], [-4.89, 4.84, 18.24], [-11.33, 11.34, 7.0], [0.0, 3.24, 6.79], [-9.72, 16.19, 9.18], [-11.33, 11.33, 9.15], [-11.34, 11.34, 11.46], [-9.72, 9.72, 11.46], [0.0, 0.0, 13.75], [-11.34, 11.34, 13.75], [-11.34, 11.33, 16.06], [-12.95, 9.71, 16.12], [0.0, 0.03, 18.43], [-11.38, 11.33, 18.22], [1.62, 4.86, 7.0], [0.0, 6.48, 6.79], [-0.0, 3.24, 9.18], [1.62, 4.86, 9.15], [1.62, 4.86, 11.46], [-9.72, 12.95, 11.46], [-0.0, 3.24, 13.75], [1.62, 4.86, 13.75], [1.6, 4.85, 16.04], [0.01, 3.24, 16.13], [0.04, 3.3, 18.66], [1.65, 4.87, 18.23], [-1.62, 1.62, 7.0], [-3.23, 3.24, 6.79], [-0.0, 6.48, 9.18], [-1.62, 1.62, 9.15], [-1.62, 1.62, 11.46], [3.24, 6.48, 11.46], [-0.0, 6.48, 13.75], [-1.62, 1.62, 13.75], [-1.59, 1.64, 16.03], [0.01, 6.48, 16.11], [0.03, 6.52, 18.41], [-1.57, 1.62, 18.25], [-2.24, 8.54, 31.48], [-5.11, 11.79, 31.44], [-3.27, 2.99, 31.61], [-2.96, 10.89, 30.87], [-5.71, 10.06, 29.99], [-1.4, 8.23, 29.34], [-3.61, 9.17, 29.04], [-2.46, 2.71, 29.02], [-5.8, 10.07, 27.51], [-4.62, 3.56, 27.46], [-3.55, 11.02, 27.31], [-2.46, 2.69, 26.63], [-1.93, 8.3, 25.86], [-4.88, 9.7, 25.16], [0.24, 7.43, 25.02], [-2.64, 10.65, 24.97], [-1.94, 8.27, 23.5], [-4.78, 11.54, 23.41], [-2.95, 2.75, 23.2], [-2.65, 10.69, 22.51], [-5.34, 9.83, 21.54], [-1.05, 7.97, 21.1], [-3.17, 8.92, 21.07], [-2.08, 2.44, 20.95], [-3.85, 5.31, 31.48], [-6.73, 8.55, 31.44], [-1.65, 6.23, 31.61], [-4.58, 7.66, 30.87], [-7.33, 6.82, 29.99], [-3.02, 4.99, 29.34], [-5.23, 5.93, 29.04], [-0.84, 5.95, 29.02], [-7.42, 6.84, 27.51], [-3.0, 6.8, 27.46], [-5.17, 7.78, 27.31], [-0.84, 5.93, 26.63], [-3.55, 5.06, 25.86], [-6.51, 6.47, 25.17], [-1.39, 4.19, 25.01], [-4.26, 7.39, 24.97], [-3.58, 5.03, 23.42], [-6.4, 8.29, 23.4], [-1.32, 6.0, 23.24], [-4.29, 7.41, 22.5], [-6.99, 6.62, 21.58], [-2.59, 4.79, 21.1], [-4.82, 5.72, 20.93], [-0.36, 5.69, 21.03], [-9.52, 11.78, 31.48], [0.56, 5.31, 31.44], [-7.32, 12.71, 31.61], [-10.24, 14.13, 30.87], [-0.05, 3.58, 29.99], [-8.69, 11.47, 29.34], [-10.9, 12.41, 29.04], [-6.5, 12.42, 29.02], [-0.13, 3.6, 27.51], [-8.67, 13.28, 27.46], [2.12, 4.54, 27.31], [-6.51, 12.41, 26.63], [-9.22, 11.54, 25.86], [0.79, 3.23, 25.18], [-7.05, 10.67, 25.01], [-9.91, 13.88, 24.98], [-9.25, 11.53, 23.46], [0.91, 5.04, 23.43], [-7.0, 12.47, 23.23], [-9.92, 13.93, 22.47], [0.27, 3.33, 21.57], [-8.28, 11.33, 20.97], [-10.47, 12.19, 20.97], [-6.04, 12.21, 21.02], [-11.14, 8.54, 31.48], [-1.06, 2.07, 31.44], [-8.94, 9.47, 31.61], [-11.86, 10.89, 30.87], [1.57, 6.82, 29.99], [-10.31, 8.23, 29.34], [-9.28, 15.65, 29.04], [-8.12, 9.19, 29.02], [1.48, 6.84, 27.51], [-10.29, 10.04, 27.46], [0.5, 1.3, 27.31], [-8.13, 9.17, 26.63], [-10.84, 8.3, 25.86], [2.4, 6.46, 25.17], [-8.68, 7.44, 25.02], [-11.55, 10.64, 24.98], [-10.86, 8.27, 23.45], [-0.75, 1.81, 23.37], [-8.61, 9.26, 23.21], [-11.54, 10.7, 22.53], [1.93, 6.54, 21.56], [-9.83, 8.06, 21.14], [-8.82, 15.47, 21.0], [-7.6, 9.04, 20.98]], "relaxed_positions_A": [[-8.1, 11.34, 7.0], [-9.71, 12.96, 6.79], [-9.72, 9.71, 9.18], [-8.09, 11.33, 9.15], [-8.1, 11.34, 11.46], [-6.48, 9.72, 11.46], [-9.72, 9.72, 13.75], [-8.1, 11.34, 13.75], [-8.13, 11.32, 16.07], [-9.72, 9.72, 16.13], [-9.8, 9.67, 18.74], [-8.11, 11.35, 18.34], [-8.1, 14.57, 7.0], [-12.95, 9.72, 6.79], [-9.72, 12.95, 9.18], [-8.09, 14.57, 9.15], [-8.1, 14.57, 11.46], [-6.48, 12.95, 11.46], [-9.72, 12.95, 13.75], [-8.1, 14.57, 13.75], [-8.09, 14.59, 16.03], [-9.72, 12.95, 16.11], [-9.78, 13.01, 18.4], [-8.12, 14.53, 18.19], [-4.86, 8.1, 7.0], [-6.47, 9.72, 6.79], [-6.48, 6.48, 9.18], [-4.86, 8.1, 9.15], [-4.86, 8.1, 11.46], [-3.24, 6.48, 11.46], [-6.48, 6.48, 13.75], [-4.86, 8.1, 13.75], [-4.87, 8.08, 16.05], [-6.48, 6.48, 16.11], [-6.45, 6.46, 18.64], [-4.9, 8.08, 18.25], [-4.86, 11.34, 7.0], [-6.47, 12.96, 6.79], [-6.48, 9.71, 9.18], [-4.86, 11.33, 9.15], [-4.86, 11.34, 11.46], [-3.24, 9.72, 11.46], [-6.48, 9.72, 13.75], [-4.86, 11.34, 13.75], [-4.84, 11.34, 16.06], [-6.48, 9.72, 16.14], [-6.44, 9.69, 18.4], [-4.79, 11.3, 18.26], [-8.1, 8.1, 7.0], [-9.71, 9.72, 6.79], [-6.48, 12.95, 9.18], [-8.09, 8.1, 9.15], [-8.1, 8.1, 11.46], [-6.48, 6.48, 11.46], [-6.48, 12.95, 13.75], [-8.1, 8.1, 13.75], [-8.1, 8.11, 16.05], [-6.48, 12.94, 16.1], [-6.46, 13.03, 18.37], [-8.11, 8.04, 18.21], [-1.62, 4.86, 7.0], [-3.23, 6.48, 6.79], [-3.24, 3.24, 9.18], [-1.62, 4.86, 9.15], [-1.62, 4.86, 11.46], [0.0, 3.24, 11.46], [-3.24, 3.24, 13.75], [-1.62, 4.86, 13.75], [-1.63, 4.86, 16.06], [-3.24, 3.24, 16.13], [-3.25, 3.29, 18.48], [-1.62, 4.84, 18.2], [-1.62, 8.1, 7.0], [-3.23, 9.72, 6.79], [-3.24, 6.48, 9.18], [-1.62, 8.1, 9.15], [-1.62, 8.1, 11.46], [0.0, 6.48, 11.46], [-3.24, 6.48, 13.75], [-1.62, 8.1, 13.75], [-1.63, 8.1, 16.04], [-3.24, 6.48, 16.15], [-3.23, 6.52, 18.62], [-1.56, 8.08, 18.19], [-4.86, 4.86, 7.0], [-6.47, 6.48, 6.79], [-3.24, 9.71, 9.18], [-4.86, 4.86, 9.15], [-4.86, 4.86, 11.46], [-3.24, 3.24, 11.46], [-3.24, 9.72, 13.75], [-4.86, 4.86, 13.75], [-4.86, 4.88, 16.05], [-3.24, 9.7, 16.1], [-3.23, 9.7, 18.47], [-4.9, 4.84, 18.2], [-11.33, 11.34, 7.0], [0.0, 3.24, 6.79], [-9.72, 16.19, 9.18], [-11.33, 11.33, 9.15], [-11.34, 11.34, 11.46], [-9.72, 9.72, 11.46], [0.0, 0.0, 13.75], [-11.34, 11.34, 13.75], [-11.35, 11.33, 16.06], [-12.97, 9.71, 16.1], [-0.0, 0.02, 18.44], [-11.43, 11.32, 18.21], [1.62, 4.86, 7.0], [0.0, 6.48, 6.79], [-0.0, 3.24, 9.18], [1.62, 4.86, 9.15], [1.62, 4.86, 11.46], [-9.72, 12.95, 11.46], [0.0, 3.24, 13.75], [1.62, 4.86, 13.75], [1.6, 4.85, 16.03], [-0.01, 3.25, 16.1], [0.0, 3.3, 18.7], [1.63, 4.87, 18.24], [-1.62, 1.62, 7.0], [-3.23, 3.24, 6.79], [-0.0, 6.48, 9.18], [-1.62, 1.62, 9.15], [-1.62, 1.62, 11.46], [3.24, 6.48, 11.46], [0.0, 6.48, 13.75], [-1.62, 1.62, 13.75], [-1.6, 1.65, 16.05], [0.0, 6.48, 16.1], [0.01, 6.5, 18.39], [-1.59, 1.6, 18.28], [-2.25, 8.58, 31.49], [-5.13, 11.83, 31.45], [-3.29, 3.03, 31.61], [-2.97, 10.93, 30.87], [-5.73, 10.1, 29.99], [-1.42, 8.27, 29.34], [-3.63, 9.21, 29.05], [-2.47, 2.74, 29.03], [-5.82, 10.11, 27.52], [-4.64, 3.6, 27.46], [-3.57, 11.05, 27.32], [-2.48, 2.73, 26.63], [-1.95, 8.34, 25.87], [-4.89, 9.73, 25.15], [0.25, 7.46, 25.04], [-2.64, 10.67, 24.98], [-1.9, 8.3, 23.5], [-4.79, 11.6, 23.42], [-2.91, 2.77, 23.15], [-2.63, 10.71, 22.53], [-5.3, 9.84, 21.64], [-1.02, 8.02, 21.08], [-3.14, 8.96, 21.07], [-2.03, 2.45, 20.92], [-3.87, 5.34, 31.49], [-6.75, 8.59, 31.45], [-1.67, 6.27, 31.61], [-4.59, 7.69, 30.87], [-7.35, 6.86, 29.99], [-3.04, 5.03, 29.34], [-5.25, 5.97, 29.05], [-0.85, 5.98, 29.03], [-7.44, 6.87, 27.52], [-3.02, 6.83, 27.46], [-5.18, 7.81, 27.32], [-0.86, 5.97, 26.63], [-3.57, 5.1, 25.87], [-6.52, 6.5, 25.16], [-1.38, 4.21, 25.04], [-4.27, 7.42, 24.96], [-3.52, 5.06, 23.45], [-6.41, 8.32, 23.38], [-1.29, 6.02, 23.23], [-4.26, 7.43, 22.48], [-6.99, 6.64, 21.59], [-2.56, 4.8, 21.03], [-4.83, 5.72, 20.99], [-0.32, 5.75, 21.02], [-9.54, 11.82, 31.49], [0.54, 5.35, 31.45], [-7.33, 12.75, 31.61], [-10.26, 14.17, 30.87], [-0.06, 3.62, 29.99], [-8.71, 11.5, 29.34], [-10.92, 12.45, 29.05], [-6.52, 12.46, 29.03], [-0.15, 3.63, 27.52], [-8.69, 13.31, 27.46], [2.1, 4.58, 27.32], [-6.53, 12.45, 26.63], [-9.23, 11.57, 25.87], [0.79, 3.24, 25.17], [-7.05, 10.69, 25.04], [-9.92, 13.92, 25.0], [-9.23, 11.55, 23.52], [0.9, 5.06, 23.44], [-7.03, 12.46, 23.16], [-9.86, 13.92, 22.52], [0.38, 3.37, 21.55], [-8.19, 11.4, 20.26], [-10.31, 12.24, 20.97], [-6.05, 12.19, 21.0], [-11.16, 8.58, 31.49], [-1.08, 2.11, 31.45], [-8.95, 9.51, 31.61], [-11.88, 10.93, 30.87], [1.56, 6.86, 29.99], [-10.33, 8.27, 29.34], [-9.3, 15.69, 29.05], [-8.14, 9.22, 29.03], [1.47, 6.87, 27.52], [-10.31, 10.07, 27.46], [0.48, 1.34, 27.32], [-8.15, 9.21, 26.63], [-10.85, 8.34, 25.87], [2.4, 6.5, 25.14], [-8.68, 7.47, 25.04], [-11.56, 10.65, 24.97], [-10.8, 8.28, 23.45], [-0.7, 1.87, 23.36], [-8.59, 9.31, 23.18], [-11.45, 10.75, 22.47], [1.96, 6.55, 21.66], [-9.8, 8.08, 21.08], [-8.82, 15.49, 21.03], [-7.59, 9.14, 20.97]], "largest_force_eV_per_A": 0.053}, "run_times": ["structure search with the learned potential PET-MAD and D3 (228 atoms): 313 s on 16 vCPUs (AMD EPYC).", "r²SCAN+rVV10 relaxation of a slab in our DFT code, 3 runs (96 to 228 atoms): 156 to 564 s each on 16 vCPUs (Intel Xeon).", "r²SCAN+rVV10 single point of a slab in our DFT code (228 atoms): 249 s on 60 vCPUs (AMD EPYC).", "r²SCAN+rVV10 single point of a slab in our DFT code, 2 runs (96 to 132 atoms): 119 to 131 s each on 16 vCPUs (Intel Xeon)."]}